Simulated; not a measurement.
{"formula": "CaRu4Sn6", "space_group": "I-42m", "property": "pair of antisites", "of": {"defect": "Ru and Sn on each other's sites", "charge": 0}, "method": {"name": "r²SCAN supercell, relaxed in a fixed cell", "program": "dft", "known_error": "It wasn't checked against measurement; in our tests larger cells changed it by up to 0.52 eV, and may change it by more where the two atoms aren't neighbours or leave their sites."}, "notes": ["Two nearby atoms of unlike elements, from among Ca, Ru and Sn, were exchanged in a supercell of 55 atoms that repeats every 9.8 Å, and all atoms were relaxed in the fixed cell.", "An element's sites are numbered in the order in which the structure lists them.", "The values leave out spin–orbit coupling."], "values": {"energy_to_exchange_two_nearby_atoms_eV": 2.12}, "structure": {"cell": {"a": 6.886, "c": 9.845}, "sites": [["Ca", "2a", 0, 0, 0], ["Ru", "8i", 0.1665, 0.1665, 0.4189], ["Sn", "4c", 0, 0.5, 0], ["Sn", "8i", 0.1788, 0.1788, 0.7076]], "relaxed_in": "r²SCAN", "starting_structure": "a calculated one from the Open Quantum Materials Database"}, "ground_state": {"method": "r²SCAN", "program": "dft", "energy_above_hull_meV_per_atom": 0, "magnetic_order": "none"}, "notes_on_the_results": {"notes": ["The cheapest pair that stays exchanged is Ru–Sn2 (2.57 Å), whose exchange takes 2.12 eV.", "The mean distance to the atoms that were nearest to each site goes from 2.72 to 2.91 Å with Sn on Ru's site (3 Ru and 5 Sn, which end at 2.68 to 3.14 Å) and from 2.70 to 2.57 Å with Ru on Sn2's site (1 Sn and 3 Ru, which end at 2.51 to 2.68 Å). The distances that shorten by 0.4 Å or more, to under 3.6 Å, are 1 Ru–Ru from 3.24 to 2.81 Å and 1 Ca–Ru from 3.74 to 3.25 Å.", "The exchanged atoms' moments: Ru +1.3 μB, against +0.0 on its own site. Each is counted in a sphere whose size follows the atom's shortest bond, so part of a change can come from that. It has a moment of 1.98 μB.", "A learned potential (PET-OMat) gave DFT its first guesses, and found no other low minimum by pushing the atoms around this pair, leaving aside any in which it goes back. Also relaxed: Ru–Sn1 (2.69 Å), 0.36 eV higher; Ca–Sn2 (3.74 Å), 0.39 eV higher; Ca–Sn2 (3.36 Å), 0.52 eV higher; Ca–Sn1 (3.44 Å), 0.75 eV higher; Ru–Sn2 (2.84 Å), 0.78 eV higher; Ca–Ru (4.43 Å), 1.54 eV higher. Part of that comparison is only on the relaxation's coarser k-points. Ru–Sn2 (2.69 Å) and Ca–Ru (3.34 Å) don't count, since on relaxing one of the two atoms goes back to its own site. But the exchange of Ru–Sn2 (2.69 Å) then leaves another defect, with an atom of Ru 3.0 Å from the nearest Ru site. That takes only about 1.0 eV, on the relaxation's k-points and with no further check, so the crystal may disorder more easily than its swap suggests."]}, "run_times": {"this_property": ["The learned potential PET-OMat, relaxations of a supercell with an antisite pair, 2 runs (55 atoms): 36 s (1 defect position) and 64 s (8 defect positions) on 16 vCPUs (AMD EPYC).", "r²SCAN relaxation in a fixed cell, 15 runs (55 atoms, 3×3×3 k-mesh): from 84 s (6 steps) to 7.7 min (19 steps) on 16 vCPUs, summing to 62 min.", "r²SCAN single point, 23 runs: from 53 s (11 atoms, 800 k-points) to 8.9 min (55 atoms, 3×3×3 k-mesh, spin-polarised) on 16 vCPUs, summing to 98 min.", "r²SCAN single point (11 atoms, 135 k-points): 21 s on 4 vCPUs (Intel Xeon).", "Together these used 43 vCPU-hours.", "Its runs, timed or not, include those on the perfect crystal."]}}